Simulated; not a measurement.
{"formula": "C8H12S2", "space_group": "Cmce", "property": "phonon spectrum", "method": {"name": "harmonic phonons by finite displacements in r²SCAN+rVV10", "program": "The DFT code for the forces and phonopy 4.13 for the interpolation, with our own scripts for the force constants and sums", "known_error": "In our tests of r²SCAN on insulators without moments, the highest optical frequency at Γ, without any longitudinal shift, was typically 1.3% from the measured one (91 crystals) and the entropy at 298 K 1.2% (62), with nine in ten within about 6 and 4%, but one soft polar mode was 30% too low."}, "notes": ["The force constants are from frozen waves at 6 distinct wavevectors, on a superlattice that is at least 14 Å across.", "The LO–TO splitting is from Born charges and ε∞ found by perturbation theory with r²SCAN.", "The sums over the modes are given whether or not the crystal survives to each temperature, and leave out anharmonicity and thermal expansion.", "The low modes, which move whole molecules or free atoms against one another, weren't tested against measurement.", "An instability between the calculated wavevectors could be missed, as could a weak one to a uniform strain.", "The Debye temperature is that of a Debye spectrum with the same mean frequency, and can lie far from the usual one, which rests on the sound waves.", "The dispersion's lines are in the reciprocal axes of the conventional cell, and run from Γ up to the wave that doubles the primitive cell. A point with * is interpolated, which is least sure for the lowest branches, and can make a real mode imaginary. At ζ = 0 the longitudinal modes have their shift for that direction. Only the lowest and the highest modes are listed, and … stands for the rest.", "Wavevectors q are in the reciprocal axes of the conventional cell.", "The remaining notes are on the crystal's structure and ground state.", "In a crystal of molecules, the gap in r²SCAN+rVV10 was typically 35 to 45% narrower than by G₀W₀ in our tests."], "caution": "Some of these results are doubtful; see the notes after them.", "values": {"has_imaginary_modes": null, "highest_frequency_cm-1": 3160, "optical_frequencies_at_gamma_cm-1": [35, 42, 55, 58, 76, 81, 93, 99, 117, 125, 138, 145, 148, 178, 181, 185, 187, 229, 233, 269, 275, 293, 296, 298, 300, 306, 307, 352, 356, 487, 487, 491, 503, 525, 529, 538, 541, 649, 665, 675, 689, 728, 734, 758, 760, 766, 775, 779, 781, 845, 855, 884, 892, 921, 944, 950, 951, 959, 960, 963, 966, 1005, 1006, 1023, 1026, 1065, 1074, 1084, 1091, 1153, 1171, 1172, 1194, 1198, 1207, 1227, 1231, 1234, 1234, 1238, 1239, 1243, 1246, 1254, 1259, 1274, 1279, 1288, 1295, 1396, 1397, 1402, 1402, 1431, 1432, 1437, 1438, 1438, 1442, 1442, 1448, 1680, 1682, 1683, 1684, 3011, 3012, 3012, 3012, 3012, 3013, 3014, 3014, 3077, 3077, 3078, 3078, 3085, 3085, 3086, 3086, 3138, 3139, 3143, 3143, 3154, 3154, 3159, 3160], "frequencies_at_zone_boundary_cm-1": {"q = (1, 0, 0)": [30, 38, 38, 52, 54, 77, 79, 80, 88, 88, 94, 117, 126, 136, 143, 144, 184, 185, 186, 193, 229, 234, 273, 279, 286, 295, 298, 300, 301, 301, 342, 354, 485, 486, 496, 502, 524, 528, 536, 539, 646, 665, 677, 688, 731, 735, 759, 765, 766, 776, 777, 781, 843, 856, 882, 889, 925, 940, 955, 958, 963, 963, 966, 966, 1005, 1006, 1024, 1024, 1071, 1072, 1082, 1093, 1156, 1165, 1187, 1191, 1198, 1212, 1215, 1221, 1232, 1233, 1234, 1244, 1247, 1252, 1254, 1255, 1275, 1279, 1287, 1292, 1396, 1398, 1400, 1402, 1430, 1430, 1433, 1436, 1436, 1443, 1443, 1450, 1680, 1682, 1683, 1684, 3011, 3011, 3012, 3012, 3012, 3014, 3015, 3015, 3077, 3078, 3078, 3078, 3085, 3085, 3085, 3086, 3138, 3139, 3143, 3143, 3154, 3154, 3159, 3160], "q = (0, 0, 1/2)": [35, 35, 39, 39, 42, 42, 67, 67, 87, 87, 108, 108, 136, 136, 138, 138, 183, 183, 183, 183, 230, 230, 272, 272, 295, 295, 303, 303, 303, 303, 354, 354, 487, 487, 497, 497, 527, 527, 540, 540, 657, 657, 682, 682, 731, 731, 762, 762, 768, 768, 781, 781, 853, 853, 888, 888, 933, 933, 951, 951, 960, 960, 965, 965, 1006, 1006, 1024, 1024, 1070, 1070, 1087, 1087, 1158, 1158, 1188, 1188, 1203, 1203, 1225, 1225, 1235, 1235, 1236, 1236, 1252, 1252, 1254, 1254, 1277, 1277, 1292, 1292, 1397, 1397, 1402, 1402, 1431, 1431, 1438, 1438, 1438, 1438, 1448, 1448, 1682, 1682, 1683, 1683, 3012, 3012, 3013, 3013, 3013, 3013, 3014, 3014, 3077, 3077, 3078, 3078, 3085, 3085, 3086, 3086, 3138, 3138, 3143, 3143, 3154, 3154, 3159, 3159], "q = (1, 0, 1/2)": [41, 41, 61, 61, 71, 71, 75, 75, 85, 85, 106, 106, 133, 133, 134, 134, 184, 184, 191, 191, 231, 231, 275, 275, 293, 293, 298, 298, 300, 300, 349, 349, 486, 486, 499, 499, 526, 526, 538, 538, 655, 655, 683, 683, 733, 733, 762, 762, 773, 773, 779, 779, 850, 850, 886, 886, 933, 933, 959, 959, 960, 960, 966, 966, 1006, 1006, 1024, 1024, 1072, 1072, 1088, 1088, 1162, 1162, 1190, 1190, 1197, 1197, 1230, 1230, 1231, 1231, 1233, 1233, 1251, 1251, 1253, 1253, 1277, 1277, 1289, 1289, 1397, 1397, 1402, 1402, 1430, 1430, 1435, 1435, 1438, 1438, 1448, 1448, 1682, 1682, 1683, 1683, 3011, 3011, 3012, 3012, 3013, 3013, 3015, 3015, 3078, 3078, 3078, 3078, 3085, 3085, 3086, 3086, 3138, 3138, 3143, 3143, 3154, 3154, 3159, 3159], "q = (1/2, 1/2, 0)": [49, 49, 55, 55, 56, 56, 80, 80, 83, 83, 114, 114, 137, 137, 140, 140, 170, 170, 181, 181, 231, 231, 282, 282, 292, 292, 299, 299, 313, 313, 338, 338, 487, 487, 500, 500, 527, 527, 538, 538, 649, 649, 692, 692, 732, 732, 762, 762, 767, 767, 778, 778, 857, 857, 888, 888, 928, 928, 953, 953, 961, 961, 964, 964, 1007, 1007, 1023, 1023, 1075, 1075, 1082, 1082, 1164, 1164, 1185, 1185, 1204, 1204, 1222, 1222, 1232, 1232, 1240, 1240, 1248, 1248, 1255, 1255, 1280, 1280, 1286, 1286, 1398, 1398, 1400, 1400, 1431, 1431, 1437, 1437, 1440, 1440, 1447, 1447, 1681, 1681, 1684, 1684, 3012, 3012, 3012, 3012, 3013, 3013, 3014, 3014, 3078, 3078, 3078, 3078, 3085, 3085, 3086, 3086, 3138, 3138, 3143, 3143, 3155, 3155, 3159, 3159], "q = (1/2, 1/2, 1/2)": [52, 52, 55, 55, 64, 64, 82, 82, 86, 86, 104, 104, 140, 140, 140, 140, 168, 168, 179, 179, 231, 231, 280, 280, 296, 296, 297, 297, 313, 313, 338, 338, 487, 487, 499, 499, 528, 528, 538, 538, 650, 650, 690, 690, 732, 732, 762, 762, 770, 770, 776, 776, 858, 858, 888, 888, 929, 929, 953, 953, 962, 962, 963, 963, 1007, 1007, 1023, 1023, 1078, 1078, 1080, 1080, 1165, 1165, 1183, 1183, 1205, 1205, 1222, 1222, 1234, 1234, 1236, 1236, 1251, 1251, 1254, 1254, 1283, 1283, 1286, 1286, 1398, 1398, 1400, 1400, 1430, 1430, 1437, 1437, 1439, 1439, 1448, 1448, 1682, 1682, 1683, 1683, 3012, 3012, 3012, 3012, 3014, 3014, 3014, 3014, 3078, 3078, 3078, 3078, 3085, 3085, 3086, 3086, 3139, 3139, 3143, 3143, 3155, 3155, 3159, 3159]}, "dispersion_cm-1": {"(ζ, 0, 0)": {"ζ = 0": [0, 0, 0, 35, 42, 55, 58, 76, 81, 93, 99, 117, 125, 138, 145, 148, 178, "…", 3143, 3154, 3154, 3159, 3160], "ζ = 1/2*": [22, 23, 35, 50, 59, 61, 69, 73, 80, 92, 97, 117, 133, 134, 138, "…", 3143, 3154, 3154, 3159, 3160], "ζ = 1": [30, 38, 38, 52, 54, 77, 79, 80, 88, 88, 94, 117, 126, 136, 143, "…", 3143, 3143, 3154, 3154, 3159, 3160]}, "(0, ζ, 0)": {"ζ = 0": [0, 0, 0, 35, 42, 55, 58, 76, 82, 93, 99, 117, 125, 138, 145, 150, 178, "…", 3143, 3154, 3154, 3159, 3160], "ζ = 1/2*": [43, 50, 52, 55, 60, 70, 77, 77, 77, 85, 111, 116, 133, 135, 140, 149, "…", 3143, 3155, 3155, 3159, 3159], "ζ = 1": [30, 38, 38, 52, 54, 77, 79, 80, 88, 88, 94, 117, 126, 136, 143, "…", 3143, 3143, 3154, 3154, 3159, 3160]}, "(0, 0, ζ)": {"ζ = 0": [0, 0, 0, 35, 42, 55, 58, 76, 81, 93, 99, 117, 125, 139, 145, 148, 178, "…", 3143, 3154, 3154, 3159, 3160], "ζ = 1/4*": [18, 21, 38, 39, 42, 51, 51, 78, 79, 93, 101, 116, 128, 138, 143, "…", 3143, 3154, 3154, 3159, 3160], "ζ = 1/2": [35, 35, 39, 39, 42, 42, 67, 67, 87, 87, 108, 108, 136, 136, 138, 138, 183, 183, 183, 183, 230, 230, 272, 272, 295, 295, 303, 303, 303, 303, 354, 354, "…", 3086, 3086, 3138, 3138, 3143, 3143, 3154, 3154, 3159, 3159]}}, "density_of_states": {"bin_width_cm-1": 200, "percent_of_modes": [15, 9, 6, 9, 9, 10, 13, 7, 3, 0, 0, 0, 0, 0, 0, 18]}, "mean_frequency_cm-1": 1215, "mean_frequency_by_element_cm-1": {"C": 784, "H": 1660, "S": 270}, "debye_temperature_of_the_mean_frequency_K": 2331, "widest_gap_cm-1": 1327, "branch_groups": [{"branches": 12, "range_cm-1": [0, 119], "kinetic_energy_percent": {"C": 48, "S": 44}}, {"branches": 4, "range_cm-1": [125, 150], "kinetic_energy_percent": {"C": 70, "H": 18, "S": 12}}, {"branches": 4, "range_cm-1": [167, 193], "kinetic_energy_percent": {"C": 63, "H": 21, "S": 17}}, {"branches": 2, "range_cm-1": [229, 234], "kinetic_energy_percent": {"C": 50, "S": 26, "H": 24}}, {"branches": 8, "range_cm-1": [269, 314], "kinetic_energy_percent": {"C": 54, "H": 25, "S": 21}}, {"branches": 2, "range_cm-1": [335, 356], "kinetic_energy_percent": {"C": 37, "H": 37, "S": 26}}, {"branches": 4, "range_cm-1": [485, 503], "kinetic_energy_percent": {"C": 56, "H": 30, "S": 15}}, {"branches": 2, "range_cm-1": [524, 529], "kinetic_energy_percent": {"C": 58, "H": 30, "S": 12}}, {"branches": 2, "range_cm-1": [536, 541], "kinetic_energy_percent": {"C": 60, "H": 22, "S": 18}}, {"branches": 2, "range_cm-1": [645, 665], "kinetic_energy_percent": {"C": 54, "H": 32, "S": 14}}, {"branches": 2, "range_cm-1": [675, 694], "kinetic_energy_percent": {"H": 41, "C": 38, "S": 21}}, {"branches": 2, "range_cm-1": [728, 736], "kinetic_energy_percent": {"C": 75, "H": 20}}, {"branches": 6, "range_cm-1": [758, 781], "kinetic_energy_percent": {"C": 47, "H": 43, "S": 10}}, {"branches": 2, "range_cm-1": [843, 859], "kinetic_energy_percent": {"H": 66, "C": 33}}, {"branches": 2, "range_cm-1": [882, 892], "kinetic_energy_percent": {"H": 50, "C": 49}}, {"branches": 2, "range_cm-1": [921, 944], "kinetic_energy_percent": {"H": 56, "C": 41}}, {"branches": 6, "range_cm-1": [950, 966], "kinetic_energy_percent": {"C": 68, "H": 30}}, {"branches": 2, "range_cm-1": [1005, 1007], "kinetic_energy_percent": {"H": 81, "C": 19}}, {"branches": 2, "range_cm-1": [1022, 1026], "kinetic_energy_percent": {"H": 81, "C": 19}}, {"branches": 4, "range_cm-1": [1065, 1093], "kinetic_energy_percent": {"C": 55, "H": 45}}, {"branches": 16, "range_cm-1": [1153, 1259], "kinetic_energy_percent": {"H": 83, "C": 16}}, {"branches": 4, "range_cm-1": [1274, 1295], "kinetic_energy_percent": {"H": 87, "C": 13}}, {"branches": 4, "range_cm-1": [1396, 1402], "kinetic_energy_percent": {"H": 79, "C": 21}}, {"branches": 8, "range_cm-1": [1430, 1451], "kinetic_energy_percent": {"H": 85, "C": 15}}, {"branches": 4, "range_cm-1": [1680, 1684], "kinetic_energy_percent": {"C": 92}}, {"branches": 8, "range_cm-1": [3011, 3015], "kinetic_energy_percent": {"H": 94}}, {"branches": 4, "range_cm-1": [3077, 3078], "kinetic_energy_percent": {"H": 91}}, {"branches": 4, "range_cm-1": [3085, 3086], "kinetic_energy_percent": {"H": 91}}, {"branches": 4, "range_cm-1": [3138, 3143], "kinetic_energy_percent": {"H": 92}}, {"branches": 4, "range_cm-1": [3154, 3160], "kinetic_energy_percent": {"H": 92}}], "zero_point_energy_meV_per_atom": 226.0, "vibrational_free_energy_meV_per_atom": {"50 K": 226, "100 K": 225, "200 K": 219, "298 K": 211, "600 K": 168, "1000 K": 76}, "vibrational_entropy_J_per_K_mol_atoms": {"50 K": 1.3, "100 K": 3.3, "200 K": 6.7, "298 K": 9.6, "600 K": 17.7, "1000 K": 26.3}, "isochoric_heat_capacity_J_per_K_mol_atoms": {"50 K": 2.0, "100 K": 3.8, "200 K": 6.3, "298 K": 8.7, "600 K": 14.7, "1000 K": 18.8}, "isochoric_specific_heat_at_298_K_J_per_g_K": 1.11, "mean_on_site_force_constant_N_per_m": {"C": 749, "H": 223, "S": 260}, "rms_displacement_along_one_axis_at_298_K_Å": null, "rms_displacement_along_one_axis_at_0_K_Å": null, "rms_displacement_by_axis_at_298_K_Å": null}, "structure": {"cell": {"a": 13.406, "b": 7.301, "c": 8.111}, "sites": [["C", "16g", 0.0499, 0.2437, 0.0525], ["C", "16g", 0.117, 0.114, 0.1398], ["H", "16g", 0.0769, 0.0107, 0.211], ["H", "16g", 0.0882, 0.1514, 0.4818], ["H", "16g", 0.1663, 0.1889, 0.2238], ["S", "8d", 0.2036, 0, 0]], "relaxed_in": "r²SCAN+rVV10", "starting_structure": "a measured one from the Crystallography Open Database"}, "ground_state": {"method": "r²SCAN+rVV10", "program": "dft", "energy_above_hull_meV_per_atom": 143, "magnetic_order": "none"}, "notes_on_the_results": {"notes": ["The optical frequencies at Γ are without the shift of the longitudinal modes, which takes none above the highest.", "The zone's boundary is listed only where a wave doubles the cell. The softest mode there has 69% of its kinetic energy on S and 25% on C, and moves the atoms mostly along c. S moves furthest.", "A mode at Γ or on the zone's boundary is too soft, beside the calculation's noise, to be sure of its frequency or that it's real, so the displacements are unsettled and may be far off, and the sums at 50 to 200 K are less sure than the rest.", "The remaining notes are on the crystal's structure and ground state.", "Its volume ends 8% smaller than in the measured structure from which it began. The calculation leaves out thermal and zero-point expansion."]}, "run_times": {"this_property": ["r²SCAN+rVV10 single point, 155 runs: from 6 s (44 atoms, 48 k-points) to 84 s (88 atoms, 24 k-points) on 16 vCPUs, summing to 61 min.", "r²SCAN DFPT permittivity and Born charges with their ground state (44 atoms, 36 k-points, further k-points of its own for the field's response): 11 s on 16 vCPUs (Intel Xeon).", "phonopy, phonon spectrum and thermal properties from given force constants (44 atoms): 18 s on 4 vCPUs (AMD EPYC).", "phonopy, phonon density of states from given force constants (44 atoms): 8 s on 4 vCPUs (AMD EPYC).", "phonopy, phonon dispersion from given force constants (44 atoms): 2 s on 4 vCPUs (AMD EPYC).", "Together these used 16 vCPU-hours."]}}